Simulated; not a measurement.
{"formula": "AlP", "space_group": "F-43m", "property": "the electronic and static permittivities, Born charges and optical vibrations at Γ", "method": {"name": "the dielectric response, starting from the crystal as relaxed in r²SCAN+D3", "program": "our DFT code", "run_in": "r²SCAN+D3", "as_run": ["Our DFT code calculated the response to a field and the vibrations at Γ by perturbation theory in r²SCAN+D3, for the relaxed crystal. The k-mesh may be coarse for the vibrations. It wasn't refined further, since a small error in their forces would change the static permittivity by under 4%."], "by_quantity": ["birefringence: r²SCAN+D3, of the electrons alone, at long wavelengths; in size", "refractive index: r²SCAN+D3, of the electrons alone, at long wavelengths"], "in_general": "Perturbation theory gives the electronic permittivity and, except in most magnets, the Born charges. Where it can't take the ground state's functional, another stands in. Harmonic vibrations give the ions' part. Against measurements, r²SCAN's electronic permittivity was typically 5% off (HSE06's 2%), at worst 31% high or 66% low, and the top frequency 3%. Across 120 crystals, r²SCAN's static permittivity was typically 4% off below 20, and 21% above. Our DFT code gives the electrons' response and force constants. A repeat uses VASP. Our own scripts take slopes where runs give only forces or Berry phases, impose symmetry and sum rules, find the modes, and apply Gonze and Lee's formulas."}, "caution": "Some of these results are doubtful; see the notes after them.", "values": {"electronic_permittivity": 7.31, "static_permittivity": 9.4, "refractive_index": 2.704, "birefringence": 0, "lowest_optical_vibration_at_Γ_in_cm⁻¹": 446, "highest_vibration_at_Γ_without_the_longitudinal_shift_in_cm⁻¹": 446, "highest_vibration_at_Γ_with_the_longitudinal_shift_in_cm⁻¹": 507}, "structure": {"cell": {"a": 5.457}, "sites": [["Al", "4a", 0, 0, 0], ["P", "4c", 0.25, 0.25, 0.25]], "relaxed_in": "r²SCAN+D3", "starting_structure": "a measured one from the Crystallography Open Database"}, "notes_on_the_results": {"notes": ["Our DFT code calculated the response to a field and the vibrations at Γ by perturbation theory in r²SCAN+D3, for the relaxed crystal. The k-mesh may be coarse for the vibrations. It wasn't refined further, since a small error in their forces would change the static permittivity by under 4%.", "Electronic permittivity ε∞, with the ions held: 7.31. Well below the gap and above the vibrations, the mean gives a refractive index of 2.704.", "Born charges in e, as means over directions: Al +2.24, P −2.24.", "Static permittivity, with the ions free and the cell held: 9.43. The ions' part comes from the vibration at 446 cm⁻¹, whose kinetic energy is 53% Al and 47% P.", "Optical vibrations at Γ, without the longitudinal shift, in cm⁻¹: 446* (×3). Those marked * are infrared-active. With the field that a long polar wave brings, the highest frequency in any direction is 507 cm⁻¹."]}, "run_times": {"this_calculation": ["Our DFT code, r²SCAN+D3 DFPT Γ-point phonons, permittivity and Born charges with their ground state (2 atoms, 6×6×6 k-mesh, 6×6×6 k-mesh for the field's response in a reduced basis): 13 s on 4 vCPUs (Intel Xeon)."]}}